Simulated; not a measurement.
{"formula": "TmIn3", "space_group": "Pm-3m", "property": "formation and cohesive energy", "units": {"formation energy": "eV per atom"}, "notes": ["The measured volume is a single paper's, mostly at room temperature, and other papers' can differ from it by 1 or 2%.", "These energies are for 0 K, without zero-point motion, and without spin–orbit coupling unless their method names it.", "The starting structure is a measured one from the Crystallography Open Database, with 4 atoms in the primitive cell.", "Our PAW files hold the 4f electrons of Tm in the core, as those of a trivalent ion, so its 4f moments and levels are left out unless a method treats that shell by name.", "A method without structure_from relaxed the crystal itself. Its time sums all of its runs on this crystal, with any search of magnetic orders. A method with structure_from starts from that ground state, whose runs its time leaves out, and so does one with relaxed_again_from, which then relaxes the crystal by its own method. Runs on elements and free atoms, which many crystals share, are mostly left out too. Machines differ, so like runs' times can differ severalfold. K-points are counted before symmetry."], "calculated": {"learned potentials": [{"method": "MACE-MPA-0 (a learned potential that was trained on PBE), at its own relaxed structure and not DFT's", "program": "UPET 0.3.1; MACE 0.3.16; ASE 3.30", "values": {"formation energy": -0.375}, "vCPU_hours": 0.13, "longest_run": "The learned potentials MACE-MPA-0, PET-MAD, PET-OMat and PET-OMATPES, relaxation in each (1 atom): 29 s on 4 vCPUs (AMD EPYC)", "time_is_shared_with": ["PET-OMat"]}, {"method": "PET-OMat (a learned potential that was trained on PBE), at its own relaxed structure and not DFT's", "program": "UPET 0.3.1; MACE 0.3.16; ASE 3.30", "values": {"formation energy": -0.373}, "vCPU_hours": 0.13, "longest_run": "The learned potentials MACE-MPA-0, PET-MAD, PET-OMat and PET-OMATPES, relaxation in each (1 atom): 29 s on 4 vCPUs (AMD EPYC)", "time_is_shared_with": ["MACE-MPA-0"]}], "the local density approximation": [{"method": "LDA", "program": "our DFT code", "notes": ["Its PAW files were made for PBE, and in tests two programs' LDA formation energies typically differed by 0.01 eV per atom, and by 0.02 in oxides."], "values": {"formation energy": -0.458}, "volume_above_measured_percent": -4.9, "vCPU_hours": 0.098, "longest_run": "Our DFT code, LDA relaxation (4 atoms, 2,916 k-points, 4 steps): 22 s on 4 vCPUs (Intel Xeon)"}], "GGAs": [{"method": "AM05", "program": "VASP 6.6.1", "values": {"formation energy": -0.424}, "volume_above_measured_percent": -1.0}, {"method": "BLYP", "program": "our DFT code", "values": {"formation energy": -0.267}, "volume_above_measured_percent": 13.0, "vCPU_hours": 0.1, "longest_run": "Our DFT code, BLYP relaxation (4 atoms, 2,048 k-points, 4 steps): 20 s on 4 vCPUs (Intel Xeon)"}, {"method": "PBE", "program": "VASP 6.6.1", "values": {"formation energy": -0.367}, "volume_above_measured_percent": 5.0}, {"method": "PBE", "program": "our DFT code", "values": {"formation energy": -0.364}, "volume_above_measured_percent": 5.0, "vCPU_hours": 0.093, "longest_run": "Our DFT code, PBE relaxation (4 atoms, 2,000 k-points, 4 steps): 17 s on 4 vCPUs (Intel Xeon)"}, {"method": "PBEsol", "program": "our DFT code", "values": {"formation energy": -0.427}, "volume_above_measured_percent": -1.1, "vCPU_hours": 0.091, "longest_run": "Our DFT code, PBEsol relaxation (4 atoms, 2,916 k-points, 4 steps): 23 s on 4 vCPUs (Intel Xeon)"}, {"method": "PBEsol", "program": "VASP 6.6.1", "values": {"formation energy": -0.429}, "volume_above_measured_percent": -1.1}, {"method": "revPBE", "program": "our DFT code", "values": {"formation energy": -0.339}, "volume_above_measured_percent": 7.9, "vCPU_hours": 0.1, "longest_run": "Our DFT code, revPBE relaxation (4 atoms, 2,000 k-points, 4 steps): 19 s on 4 vCPUs (Intel Xeon)"}, {"method": "RPBE", "program": "our DFT code", "values": {"formation energy": -0.328}, "volume_above_measured_percent": 9.2, "vCPU_hours": 0.097, "longest_run": "Our DFT code, RPBE relaxation (4 atoms, 2,048 k-points, 4 steps): 20 s on 4 vCPUs (Intel Xeon)"}], "GGAs with dispersion forces": [{"method": "BEEF-vdW", "program": "VASP 6.6.1", "values": {"formation energy": -0.327}, "volume_above_measured_percent": 6.8}, {"method": "optB86b-vdW", "program": "VASP 6.6.1", "values": {"formation energy": -0.398}, "volume_above_measured_percent": 1.5}, {"method": "optB88-vdW", "program": "VASP 6.6.1", "values": {"formation energy": -0.367}, "volume_above_measured_percent": 4.0}, {"method": "PBE+D3", "program": "our DFT code", "values": {"formation energy": -0.413}, "volume_above_measured_percent": 0.4, "vCPU_hours": 0.1, "longest_run": "Our DFT code, PBE+D3 relaxation (4 atoms, 2,916 k-points, 4 steps): 21 s on 4 vCPUs (Intel Xeon)", "notes_on_the_results": {"notes": ["Its formation energy is from hcp Tm (space group P6_3/mmc) and fcc In (space group Fm-3m, not its usual form)."]}}, {"method": "rev-vdW-DF2", "program": "VASP 6.6.1", "values": {"formation energy": -0.389}, "volume_above_measured_percent": 2.1}, {"method": "revPBE+D3", "program": "our DFT code", "values": {"formation energy": -0.427}, "volume_above_measured_percent": -0.6, "vCPU_hours": 0.097, "longest_run": "Our DFT code, revPBE+D3 relaxation (4 atoms, 2,916 k-points, 4 steps): 20 s on 4 vCPUs (Intel Xeon)", "notes_on_the_results": {"notes": ["Its formation energy is from hcp Tm (space group P6_3/mmc) and fcc In (space group Fm-3m, not its usual form)."]}}, {"method": "rVV10", "program": "VASP 6.6.1", "values": {"formation energy": -0.331}, "volume_above_measured_percent": 7.0, "notes_on_the_results": {"notes": ["Its formation energy is from hcp Tm (space group P6_3/mmc) and fcc In (space group Fm-3m, not its usual form)."]}}, {"method": "vdW-DF-cx", "program": "VASP 6.6.1", "values": {"formation energy": -0.419}, "volume_above_measured_percent": -0.4}, {"method": "vdW-DF2", "program": "VASP 6.6.1", "values": {"formation energy": -0.203}, "volume_above_measured_percent": 17.1}, {"method": "vdW-DF3-opt2", "program": "VASP 6.6.1", "values": {"formation energy": -0.394}, "volume_above_measured_percent": 1.4}, {"method": "BEEF-vdW, with its ensemble's spread", "program": "VASP 6.6.1", "relaxed_again_from": "r²SCAN", "uncertainty_of_the_calculation": {"formation energy": 0.09}, "values": {"formation energy": -0.327}}], "meta-GGAs": [{"method": "LAK", "program": "VASP 6.6.1", "values": {"formation energy": -0.408}, "volume_above_measured_percent": 8.0}, {"method": "MS2", "program": "VASP 6.6.1", "values": {"formation energy": -0.454}, "volume_above_measured_percent": -1.1}, {"method": "revTPSS", "program": "VASP 6.6.1", "notes": ["In our tests this functional took one or more elements, which it isn't run on, to energies that seem too low by over 0.1 eV per atom. A compound could do the same."], "values": {"formation energy": -0.448}, "volume_above_measured_percent": -1.8}, {"method": "r²SCAN+D3", "program": "our DFT code", "values": {"formation energy": -0.496}, "volume_above_measured_percent": -0.3, "vCPU_hours": 0.11, "longest_run": "Our DFT code, r²SCAN+D3 single point (8 atoms, 250 k-points, spin-polarised, light settings): 11 s on 4 vCPUs (Intel Xeon)", "notes_on_the_results": {"notes": ["Its formation energy is from hcp Tm (space group P6_3/mmc, with weak ferromagnetic 5d moments in r²SCAN+D3) and fcc In (space group Fm-3m, not its usual form)."]}}, {"method": "r²SCAN+D4", "program": "our DFT code", "values": {"formation energy": -0.485}, "volume_above_measured_percent": 0.6, "vCPU_hours": 0.1, "longest_run": "Our DFT code, r²SCAN+D4 single point (8 atoms, 216 k-points, spin-polarised, light settings): 10 s on 4 vCPUs (Intel Xeon)", "notes_on_the_results": {"notes": ["Its formation energy is from hcp Tm (space group P6_3/mmc, with weak ferromagnetic 5d moments in r²SCAN+D4) and fcc In (space group Fm-3m, not its usual form)."]}}, {"method": "SCAN", "program": "VASP 6.6.1", "values": {"formation energy": -0.517}, "volume_above_measured_percent": 0.0}], "hybrid functionals": [{"method": "B3LYP", "program": "our DFT code", "values": {"formation energy": -0.361}, "volume_above_measured_percent": 7.9, "vCPU_hours": 0.67, "longest_run": "Our DFT code, B3LYP relaxation (4 atoms, 256 k-points, 5 steps): 2.1 min on 16 vCPUs (Intel Xeon)"}, {"method": "HSE06", "program": "our DFT code", "values": {"formation energy": -0.44}, "volume_above_measured_percent": 2.9, "vCPU_hours": 0.49, "longest_run": "Our DFT code, HSE06 relaxation (4 atoms, 256 k-points, 4 steps): 86 s on 16 vCPUs (Intel Xeon)"}, {"method": "HSEsol", "program": "our DFT code", "values": {"formation energy": -0.489}, "volume_above_measured_percent": -1.1, "vCPU_hours": 0.42, "longest_run": "Our DFT code, HSEsol relaxation (4 atoms, 256 k-points, 4 steps): 69 s on 16 vCPUs (AMD EPYC)"}, {"method": "r²SCAN0", "program": "our DFT code", "values": {"formation energy": -0.524}, "volume_above_measured_percent": 0.8, "vCPU_hours": 0.47, "longest_run": "Our DFT code, r²SCAN0 relaxation (4 atoms, 256 k-points, 4 steps): 81 s on 16 vCPUs (Intel Xeon)"}, {"method": "r²SCANh", "program": "our DFT code", "values": {"formation energy": -0.494}, "volume_above_measured_percent": 1.3, "vCPU_hours": 0.31, "longest_run": "Our DFT code, r²SCANh relaxation (4 atoms, 256 k-points, 3 steps): 45 s on 16 vCPUs (AMD EPYC)"}], "the RPA": [{"method": "RPA", "program": "VASP 6.6.1", "structure_from": "r²SCAN", "qualified_as": {"formation energy": "from fcc In"}, "uncertainty_of_the_calculation": {"formation energy": 0.05}, "notes": ["The RPA's orbitals, r²SCAN's and not PBEsol's, were chosen here partly because they matched measured energies and volumes slightly better, in tests that may have included this crystal."], "values": {"formation energy": -0.42}}]}, "without_a_value": [{"methods": ["HSE06 in VASP"], "why": "Our set-up doesn't run it."}, {"methods": ["r²SCAN in ABINIT"], "why": "Our set-up doesn't run it."}, {"methods": ["r²SCAN-L in VASP"], "why": "Our set-up doesn't run it."}, {"methods": ["OFR2 in VASP"], "why": "Our set-up doesn't run it."}, {"methods": ["AFQMC on cohesion, on r²SCAN in our DFT code"], "why": "Our set-up doesn't run it: AFQMC isn't set up for Tm, for want of an atomic dataset with which its Hartree–Fock and RPA parts are known to be sound."}, {"methods": ["diffusion Monte Carlo on cohesion, on r²SCAN in our DFT code"], "why": "Our set-up doesn't run it: This tool has no energy for a free atom of Tm."}]}